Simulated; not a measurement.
{"formula": "Dy2CuGe6", "space_group": "Amm2", "property": "optical response and colour of a metal", "method": {"name": "r²SCAN", "program": "our DFT code", "known_error": "In our tests on 21 metals, its reflectance near 633 nm missed the measured one by 4 percentage points in the median, but by 19 to 28 in copper, TiN and AuAl₂, and in an earlier test by 38 in VN."}, "notes": ["The spectrum is that of independent particles, without local fields or spin–orbit coupling. The free electrons' damping isn't calculated, but taken as 0.1 eV. The transitions between bands are smeared by 0.1 eV, and their lifetimes, which would smooth peaks and dips, are left out.", "A reflectance is a flat surface's at normal incidence, and the colour is that of its mirror reflection in daylight. They and ε are means over polarisations. The film is free-standing and has that mean ε, and the sunlight is AM1.5G. The sphere is far smaller than the wavelength, and a value for a range is a mean over photon energy.", "The 4f electrons of Dy are held in the core, so every transition from or to them is missing.", "The lowest plasmon is taken as the first energy at which ε₁ rises through zero with an ε₂ under 2, or under 5 if that zero is sharp. The strongest peak of energy loss can lie far higher. Over 8 eV ε₁ often grazes zero, so the plasmon can be many eV wide, and another zero could have counted. Its energy hasn't been tested against measurement.", "The remaining notes are on the crystal's structure and ground state.", "Dy is calculated as trivalent, with its 4f electrons held in the core, so their moment and levels are left out. Its PAW file is pslibrary's, regenerated with an added f projector that was set by agreement with VASP."], "structure": {"cell": {"a": 4.073, "b": 4.004, "c": 21.279}, "sites": [["Dy", "2a", 0, 0, 0], ["Dy", "2a", 0, 0, 0.3341], ["Cu", "2b", 0.5, 0, 0.5555], ["Ge", "2a", 0, 0, 0.615], ["Ge", "2a", 0, 0, 0.7305], ["Ge", "2b", 0.5, 0, 0.1155], ["Ge", "2b", 0.5, 0, 0.2315], ["Ge", "2b", 0.5, 0, 0.4471], ["Ge", "2b", 0.5, 0, 0.8759]], "relaxed_in": "r²SCAN", "starting_structure": "a calculated one from the Materials Project"}, "values": {"unscreened_plasma_energy_of_free_electrons_eV": 3.96, "least_unscreened_plasma_energy_over_polarisations_eV": 2.89, "polarisation_of_plasmon_and_onset": "along b", "lowest_plasmon_eV": 16.09, "interband_onset_eV": null, "reflectance_percent": {"450 nm": 60, "550 nm": 62, "633 nm": 63, "650 nm": 63}, "permittivity_at_633_nm": {"ε1": -5.5, "ε2": 24}, "interband_ε2": {"0.5 eV": 77, "0.75 eV": 73, "1 eV": 52, "1.25 eV": 35, "1.5 eV": 30, "2 eV": 23, "3 eV": 16, "5 eV": 8.6}, "plasmonic_quality_−ε1/ε2_at_633_nm": 0.23, "colour_CIELAB": {"L*": 83, "a*": 0, "b*": 2, "C*": 2}, "sunlight_absorbed_by_an_opaque_piece_percent": 36, "daylight_through_a_10_nm_film_percent": 21, "width_of_hyperbolic_range_eV": 0.0, "absorption_of_a_small_sphere_in_water_um2_per_um3": {"400 to 700 nm": 13, "700 to 1350 nm": 3.5}, "mean_interband_ε2_from_800_to_2500_nm": 51}, "ground_state": {"method": "r²SCAN", "program": "our DFT code", "energy_above_hull_meV_per_atom": 59, "magnetic_order_without_4f_moments": "none"}, "notes_on_the_results": {"notes": ["The free electrons' plasma energy is 3.96 eV (4.3 along a, 4.5 along b and 2.9 along c). The plasmon is given for light polarised along b, where the crystal conducts best. With the transitions between bands, the lowest plasmon lies at 16.09 eV, where that polarisation's ε₁ rises through zero and ε₂, with the free electrons' part, is 0.27.", "For light polarised along b, the ε₂ of the transitions between bands is already over 1 at 0.3 eV, the lowest energy that is looked at, so no onset is given. A clear window, in which it stays under 1 just above the plasmon, is looked for only where the plasmon lies under 5 eV.", "At 633 nm, by axis, ε is −16 + 24i along a, −14 + 28i along b and 14 + 21i along c. Depending on the polarisation, it reflects 71% along a, 69% along b and 49% along c, a contrast of 21 points by the unrounded values.", "The absorption of a small sphere of it in water has no strong, clear peak between 0.5 and 5 eV, but rises to 61 μm² per μm³ by 5 eV. The sphere's plasmon needs ε₁ near −3.5 and a small ε₂.", "From 0.46 eV to 3.40 eV, ε₁ is negative for one polarisation and positive for another. But to count as hyperbolic it has to be larger in size than ε₂ in both, and no such range is 0.05 eV wide. Within that stretch it comes nearest at 1.36 eV, where ε is −22 + 33i along a, −13 + 41i along b and 14 + 21i along c."]}, "run_times": {"this_property": ["Our DFT code, r²SCAN single point with independent-particle optics (9 atoms, 432 k-points, 61 empty bands): 27 min on 4 vCPUs (AMD EPYC)."]}}